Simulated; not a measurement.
{"formula": "Sc5MgP6", "space_group": "C2/m", "property": "electric field gradients and quadrupole couplings", "method": {"name": "r²SCAN", "program": "dft", "known_error": "In our tests on 74 crystals, 83 quadrupole couplings of various elements lay typically 10% from the measured ones, and within 25% four times in five, though small ones can be far off."}, "notes": ["The gradients are for atoms at rest. Vzz is the tensor's principal value of largest size. A coupling is the size of eQVzz/h, for the isotope's tabulated quadrupole moment Q (Stone, IAEA, INDC(NDS)-0833, 2021). A site's number counts its element's sites in the structure's order."], "caution": "Some of these results are doubtful; see the notes after them.", "values": {"sites": {"Sc1": {"Vzz_1e21_V_per_m2": -0.88, "asymmetry": 0.1, "Vzz_axis": "towards a neighbouring P", "isotope": "45Sc", "quadrupole_coupling_size_MHz": 4.67, "highest_NQR_line_MHz": 1.0}, "Sc2": {"Vzz_1e21_V_per_m2": 0.51, "asymmetry": 0.15, "Vzz_axis": "towards a neighbouring P", "isotope": "45Sc", "quadrupole_coupling_size_MHz": 2.72, "highest_NQR_line_MHz": 0.582}, "Sc3": {"Vzz_1e21_V_per_m2": -0.06, "asymmetry": 0.39, "Vzz_axis": "along c", "isotope": "45Sc", "quadrupole_coupling_size_MHz": 0.345, "highest_NQR_line_MHz": 0.073}, "Mg": {"Vzz_1e21_V_per_m2": 0.07, "asymmetry": 0.11, "isotope": "25Mg", "quadrupole_coupling_size_MHz": 0.32, "highest_NQR_line_MHz": 0.096}, "P1": {"Vzz_1e21_V_per_m2": -0.37, "asymmetry": 0.13}, "P2": {"Vzz_1e21_V_per_m2": 0.3, "asymmetry": 0.56}}}, "structure": {"cell": {"a": 6.529, "b": 11.317, "c": 6.523, "beta": 109.61}, "sites": [["Sc", "2a", 0, 0, 0], ["Sc", "4g", 0, 0.334, 0], ["Sc", "4h", 0, 0.1671, 0.5], ["Mg", "2d", 0, 0.5, 0.5], ["P", "4i", 0.2467, 0, 0.7528], ["P", "8j", 0.2473, 0.1686, 0.2487]], "relaxed_in": "r²SCAN", "starting_structure": "a calculated one from the Alexandria database"}, "ground_state": {"method": "r²SCAN", "program": "dft", "energy_above_hull_meV_per_atom": 76, "magnetic_order": "none"}, "notes_on_the_results": {"notes": ["At Mg, P1 and P2, a coarser mesh of k-points may change the gradient by up to a quarter, or by 0.04 × 10²¹ V/m² where it is small."]}, "run_times": {"this_property": ["r²SCAN single point with electric field gradients, 2 runs (12 atoms): 11 s (840 k-points) and 12 s (448 k-points) on 16 vCPUs."]}}